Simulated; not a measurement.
{"formula": "(NH4)2Mn(SO4)F3", "space_group": "P2_1/c", "property": "Bader charges", "method": {"name": "r²SCAN+U+rVV10 (U = 1.7 eV on Mn), with Bader's analysis of the density", "program": "our DFT code", "known_error": "In our tests on over 100 crystals, our DFT code's and VASP's mean charges of an element differed by 0.01 e in the median, and by about 0.3 e at most, in perchlorates, where our DFT code's match a calculation with all the electrons."}, "notes": ["Sites are numbered by element in the order of the structure's list, and are given only where an element's atoms differ by 0.05 e or more.", "A Bader charge is not an oxidation state: in a salt it's usually smaller, and in an alloy it also counts how the atoms share the space.", "Our own script averages the atoms' charges, and gives any maximum of the density on a bond between two like atoms of a non-metal or metalloid to those atoms.", "The remaining notes are on the crystal's structure and ground state.", "In our tests on oxides, the gap in r²SCAN with a U missed measured ones by 0.5 eV on average, and was about as often too wide as too narrow.", "r²SCAN+U+rVV10 can choose the wrong magnetic order, or give one to a crystal that really has none."], "values": {"mean_charges_e": {"N": -1.17, "H": 0.51, "Mn": 2.01, "S": 4.08, "O": -1.41, "F": -0.73}, "charges_of_unlike_sites_e": {"F1": -0.71, "F2": -0.78, "F3": -0.71}, "mean_basin_volumes_Å3": {"N": 15.9, "H": 2.6, "Mn": 7.6, "S": 3.5, "O": 16.4, "F": 15.4}}, "structure": {"cell": {"a": 7.345, "b": 11.012, "c": 8.724, "beta": 91.79}, "sites": [["N", "4e", 0.1821, 0.1849, 0.329], ["N", "4e", 0.3103, 0.6837, 0.8262], ["H", "4e", 0.052, 0.1541, 0.3479], ["H", "4e", 0.1773, 0.2229, 0.8126], ["H", "4e", 0.236, 0.6614, 0.9201], ["H", "4e", 0.2292, 0.1416, 0.2344], ["H", "4e", 0.2552, 0.6455, 0.7288], ["H", "4e", 0.2623, 0.165, 0.4242], ["H", "4e", 0.3176, 0.7763, 0.816], ["H", "4e", 0.4408, 0.6504, 0.843], ["Mn", "2a", 0, 0, 0], ["Mn", "2b", 0.5, 0, 0], ["S", "4e", 0.2503, 0.4996, 0.1954], ["O", "4e", 0.1107, 0.0606, 0.7901], ["O", "4e", 0.1659, 0.5957, 0.1017], ["O", "4e", 0.3408, 0.0922, 0.6037], ["O", "4e", 0.3893, 0.5601, 0.3018], ["F", "4e", 0.0334, 0.6576, 0.4516], ["F", "4e", 0.2425, 0.0039, 0.1021], ["F", "4e", 0.4728, 0.1569, 0.9429]], "relaxed_in": "r²SCAN+U+rVV10 (U = 1.7 eV on Mn)", "starting_structure": "a measured one from the Crystallography Open Database"}, "ground_state": {"method": "r²SCAN+U+rVV10", "program": "our DFT code", "energy_above_hull_meV_per_atom": 1, "magnetic_order": "antiferromagnetic"}, "run_times": {"this_property": ["Our DFT code, r²SCAN+U+rVV10 single point with Bader charges (76 atoms, 60 k-points, spin-polarised): 3.2 min on 16 vCPUs (AMD EPYC)."]}}